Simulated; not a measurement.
{"formula": "BaLa2In2S7", "space_group": "Pbam", "property": "refractive index and optical absorption", "method": {"name": "r²SCAN by independent particles, moved to HSE06's gap, without excitons, local fields, phonons or spin–orbit coupling", "program": "dft", "known_error": "In our tests on 54 crystals with direct gaps over 1.2 eV, it missed the refractive index measured below the gap by 3% on average, while Abbe numbers were about a quarter too high, and absorption near the edge was often only half the measured."}, "notes": ["r²SCAN misplaces the f levels of La, so the transitions from or to them are unreliable.", "The onsets share the error of HSE06's gap. In our tests on 150 semiconductors to which it gave 1 to 4 eV, HSE06 missed the measured gap by 0.3 eV on average, and was up to about 1 eV too narrow in ionic ones.", "The remaining notes are on the crystal's structure and ground state.", "The gap in r²SCAN is typically 20 to 30% too narrow, by our tests."], "structure": {"cell": {"a": 11.678, "b": 12.505, "c": 4.09}, "sites": [["Ba", "2a", 0, 0, 0], ["La", "4g", 0.1195, 0.3551, 0], ["In", "4h", 0.2087, 0.6212, 0.5], ["S", "2d", 0, 0.5, 0.5], ["S", "4g", 0.1402, 0.7141, 0], ["S", "4h", 0.0861, 0.1944, 0.5], ["S", "4h", 0.2136, 0.9373, 0.5]], "relaxed_in": "r²SCAN", "starting_structure": "a calculated one from the Open Quantum Materials Database"}, "values": {"refractive_index_at_long_wavelengths": 2.5, "electronic_permittivity": 6.25, "refractive_index_at_589_nm": 2.68, "refractive_index_at_589_nm_by_polarisation": {"along a": 2.67, "along b": 2.69, "along c": 2.67}, "birefringence_at_long_wavelengths": 0.022, "birefringence_at_589_nm": 0.018, "abbe_number": null, "onset_of_direct_absorption_at_1_per_μm_eV": 2.58, "onset_above_band_gap_eV": 0.35, "onset_of_direct_absorption_at_10_per_μm_eV": 3.48, "direct_absorption_at_589_nm_per_μm": 0, "efficiency_of_an_ideal_solar_cell_0.5_μm_thick_by_direct_absorption_percent": 10.9}, "ground_state": {"method": "r²SCAN", "program": "dft", "energy_above_hull_meV_per_atom": 0, "magnetic_order": "none"}, "notes_on_the_results": {"notes": ["Every transition is moved up by 0.47 eV, which makes the least direct gap 2.24 eV, as in HSE06. That is also its band gap.", "The transition across r²SCAN's least direct gap, at Γ, is weak: its Kane energy 2|p|²/m is 0.64 eV, as a mean over polarisations (1.9 along a, 0.00 along b and 0.00 along c). The first transition at that point whose mean Kane energy is 1 eV or more lies 0.27 eV higher.", "Direct absorption that is under 1 per μm, but can still matter in a thick piece, begins at the least direct gap of 2.24 eV.", "Some polarisation reaches 1 per μm at 2.44 eV, and at 2.65 eV all of them do, a spread of 0.21 eV. By axis, it is first reached at 2.44 eV along a, 2.63 eV along b and 2.65 eV along c.", "Up to 9 eV, the mean ε₂, smoothed, has a peak of 11 at 6.5 eV.", "The mean index rises by 0.1811 from 656 to 486 nm, for an Abbe number of 9.3, which doesn't count, since the crystal absorbs at or near those wavelengths.", "Sunlight (AM1.5G) offers 10.0 mA/cm² above the band gap of 2.24 eV, of which a film 500 nm thick on a mirror, with no reflection at its front, absorbs 6.2. With only the radiative loss of a perfect absorber with that gap, a film's efficiency would be 10.9%."]}, "run_times": {"this_property": ["HSE06 single point with band energies (24 atoms, 24 k-points, bands at 4 k-points): 32 s on 32 vCPUs (AMD EPYC).", "r²SCAN single point with independent-particle optics, 2 runs (24 atoms, 32 k-points): 61 s (1 k-point for the optics, 100 empty bands) and 32 min (167 empty bands) on 4 vCPUs (Intel Xeon).", "Together these used 2.5 vCPU-hours."]}}